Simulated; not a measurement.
{"formula": "C20H16N2", "space_group": "P2_1", "property": "refractive index and optical absorption", "method": {"name": "r²SCAN+rVV10 by independent particles, moved to HSE06's gap, without excitons, local fields, phonons or spin–orbit coupling", "program": "dft", "known_error": "In our tests on three crystals of molecules or rare-gas atoms the refractive index was 6 to 9% too high, partly because their relaxed cells are denser than the measured ones."}, "notes": ["Local fields, which are strong in a molecule or a molecular ion, would lower the index most along its bonds, and can halve the birefringence.", "The onsets rest on HSE06's gap, which is too narrow in such crystals, and leave out excitons, which lower a real edge and so take back much of that error, or reverse it. In our two tests, that gap lay 0.3 and 0.4 eV above the measured edge of absorption.", "Coordinates of k are in the reciprocal axes of the conventional cell.", "The remaining notes are on the crystal's structure and ground state.", "In a crystal of molecules, the gap in r²SCAN+rVV10 was typically 35 to 45% narrower than by G₀W₀ in our tests."], "structure": {"cell": {"a": 8.505, "b": 6.035, "c": 14.334, "beta": 101.43}, "sites": [["C", "2a", 0.081, 0, 0.2299], ["C", "2a", 0.1037, 0.579, 0.9685], ["C", "2a", 0.1237, 0.5449, 0.6032], ["C", "2a", 0.164, 0.3227, 0.7517], ["C", "2a", 0.1515, 0.5544, 0.5129], ["C", "2a", 0.1588, 0.1912, 0.2074], ["C", "2a", 0.1725, 0.5568, 0.8883], ["C", "2a", 0.17, 0.8391, 0.2882], ["C", "2a", 0.1959, 0.6572, 0.053], ["C", "2a", 0.2366, 0.1205, 0.778], ["C", "2a", 0.2333, 0.3795, 0.4765], ["C", "2a", 0.2579, 0.1871, 0.6258], ["C", "2a", 0.2848, 0.1988, 0.5324], ["C", "2a", 0.2956, 0.0362, 0.7005], ["C", "2a", 0.322, 0.2188, 0.2417], ["C", "2a", 0.3336, 0.6135, 0.8945], ["C", "2a", 0.3327, 0.8693, 0.3228], ["C", "2a", 0.3561, 0.714, 0.0594], ["C", "2a", 0.4101, 0.0591, 0.3002], ["C", "2a", 0.4244, 0.6911, 0.9793], ["H", "2a", -0.0205, 0.5339, 0.965], ["H", "2a", 0.0632, 0.673, 0.6352], ["H", "2a", 0.0913, 0.3175, 0.1629], ["H", "2a", 0.1101, 0.6989, 0.4703], ["H", "2a", 0.1107, 0.6893, 0.3047], ["H", "2a", 0.1418, 0.6735, 0.115], ["H", "2a", 0.2457, 0.0445, 0.8471], ["H", "2a", 0.2537, 0.3866, 0.4043], ["H", "2a", 0.3468, 0.0629, 0.5058], ["H", "2a", 0.3578, 0.8821, 0.6971], ["H", "2a", 0.3795, 0.3685, 0.2231], ["H", "2a", 0.3877, 0.594, 0.8325], ["H", "2a", 0.4001, 0.743, 0.3677], ["H", "2a", 0.4267, 0.774, 0.126], ["H", "2a", 0.4508, 0.2336, 0.0174], ["H", "2a", 0.463, 0.5806, 0.6712], ["N", "2a", 0.0849, 0.4697, 0.8017], ["N", "2a", 0.1771, 0.3656, 0.6592]], "relaxed_in": "r²SCAN+rVV10", "starting_structure": "a measured one from the Crystallography Open Database"}, "values": {"refractive_index_at_long_wavelengths": 1.87, "electronic_permittivity": 3.51, "refractive_index_at_589_nm": 1.96, "refractive_index_at_589_nm_by_polarisation": {"along b": 1.85, "at 4° from a": 1.94, "nearly perpendicular to the ab plane": 2.08}, "birefringence_at_long_wavelengths": 0.18, "birefringence_at_589_nm": 0.226, "abbe_number": 12, "onset_of_direct_absorption_at_1_per_μm_eV": 3.17, "onset_above_band_gap_eV": 0.03, "onset_of_direct_absorption_at_10_per_μm_eV": 3.62, "direct_absorption_at_589_nm_per_μm": 0, "efficiency_of_an_ideal_solar_cell_0.5_μm_thick_by_direct_absorption_percent": 3.0}, "ground_state": {"method": "r²SCAN+rVV10", "program": "dft", "energy_above_hull_meV_per_atom": 193, "magnetic_order": "none"}, "notes_on_the_results": {"notes": ["Every transition is moved up by 0.67 eV, which makes the least direct gap 3.17 eV, as in HSE06. The band gap in HSE06 is 3.14 eV, and without phonons nothing is absorbed between the two.", "The transition across r²SCAN+rVV10's least direct gap, at the zone-boundary point k = (0.5, 0, −0.5), is weak: its Kane energy 2|p|²/m is 0.29 eV, as a mean over polarisations. The first transition at that point whose mean Kane energy is 1 eV or more lies 1.11 eV higher.", "Some polarisation reaches 1 per μm at 3.17 eV, and at 3.49 eV all of them do, a spread of 0.32 eV. The first polarisation lies along b and the last at 8° from a, 90° apart.", "Up to 10 eV, the mean ε₂, smoothed by 0.1 eV, has peaks of 2.5 at 3.9 eV, 4.3 at 4.4 eV, 3.5 at 5.2 eV and 5.1 at 5.9 eV.", "Sunlight (AM1.5G) offers 1.2 mA/cm² above the band gap of 3.14 eV, of which a film 500 nm thick on a mirror, with no reflection at its front, absorbs 1.1. With only the radiative loss of a perfect absorber with that gap, a film's efficiency would be 3.0%.", "The remaining notes are on the crystal's structure and ground state.", "Its volume ends 7% smaller than in the measured structure from which it began. The calculation leaves out thermal and zero-point expansion."]}, "run_times": {"this_property": ["HSE06 single point with band energies (76 atoms, 18 k-points, bands at 6 k-points): 63 s on 32 vCPUs (Intel Xeon).", "r²SCAN+rVV10 single point with independent-particle optics (76 atoms, 32 k-points, 16-point k-mesh for the optics, 284 bands, k·p interpolation between the k-points): 60 s on 16 vCPUs (AMD EPYC).", "r²SCAN+rVV10 single point with independent-particle optics (76 atoms, 32 k-points, 1 k-point for the optics, 105 empty bands): 74 s on 16 vCPUs (Intel Xeon).", "Together these used 69 vCPU-minutes."]}}